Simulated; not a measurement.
{"formula": "AmI3", "space_group": "Cmcm", "property": "relaxed structure and formation energy", "method": {"name": "r²SCAN+rVV10", "program": "dft", "known_error": "On compounds of Pa to Cm in our tests, with or without rVV10, it missed over 50 measured formation enthalpies by 0.07 to 0.08 eV per atom and 147 volumes by 2.2% on average."}, "notes": ["DFT took every step of the relaxation. No distortion of lower symmetry was looked for, except any that an order of spins or orbitals brings, so the crystal may be unstable against one.", "The values with spin–orbit coupling rest on a further run, with no atom moved and the spins started along c. All the others leave it out. With Pa to Cm we haven't tested the coupling's effect on the formation energy against measurement, and it can differ much between functionals and between programs.", "The hull is built from a list of measured and predicted phases of these elements, in the same method. Most of those were relaxed by a learned potential and then loosely by DFT, which in a few left the potential's cell as it was.", "In our tests the cohesive energies of Th to Cm missed by up to 1 eV per atom.", "The density takes Am's mass number as 243.", "The states at the Fermi level are averaged over about 0.1 eV.", "A label such as I1 counts that element's sites, in the structure's order.", "Nearly all the compounds of Am from which the hull is built are copies of like elements' compounds, so a missing competing phase is likelier than usual.", "A partly filled 5f shell has several states in r²SCAN, and a calculation can end in one that is up to 0.1 eV per atom above the lowest, with another gap and another ranking of the magnetic orders. In our tests against measurement, r²SCAN bound trivalent americium too weakly, by about 0.8 eV for each Am atom, and tetravalent by 0.4. So it can make americium divalent where it really isn't.", "The moments on americium are the spins alone, without the orbital moment. In trivalent americium, the usual kind, the orbital moment cancels the spin, so americium may really have no moment.", "Americium has no stable isotope, so this crystal is radioactive.", "r²SCAN+rVV10 can give a metal moments that are too large, or that the real one lacks, and can choose the wrong order."], "caution": "Some of these results are doubtful; see the notes after them.", "values": {"formation_energy_eV_per_atom": -1.357, "energy_above_hull_meV_per_atom": 0, "cohesive_energy_eV_per_atom": 3.1, "band_gap_eV": 0.0, "states_at_fermi_level_per_eV_per_atom": 0.64, "unenhanced_sommerfeld_coefficient_mJ_per_K2_per_mol_of_atoms": 1.51, "density_g_per_cm3": 6.92, "volume_Å3_per_atom": 37.43, "magnetic_order": "ferromagnetic", "kind_of_order_is_decided_in_this_method": false, "net_moment_μB_per_formula_unit": 6.0, "formation_energy_with_spin_orbit_eV_per_atom": -1.36, "band_gap_with_spin_orbit_eV": 0.0, "states_at_fermi_level_with_spin_orbit_per_eV_per_atom": 1.25, "dimensions_of_bonding": 2, "is_polar": false, "nearest_neighbours_Å": {"Am–I": 3.12}, "neighbours": {"Am": "8 I (2 at 3.12, 4 at 3.23 and 2 at 3.45 Å)", "I1": "2 Am at 3.12 Å (86° apart)", "I2": "3 Am (2 at 3.23 and 1 at 3.45 Å)"}, "lowest_mixture_of_other_formulas": [{"formula": "Am2I5", "space_group": "P2_1/m", "share_of_atoms": 0.875, "formation_energy_eV_per_atom": -1.519, "structure_is_by_analogy": true}, {"formula": "I2", "share_of_atoms": 0.125}], "energy_above_that_mixture_meV_per_atom": -28}, "measured": ["Measured: density 6.9 g/cm³ (orthorhombic, 298 K).", "Measured: density 6.95 g/cm³ (PuBr3 type)."], "structure": {"cell": {"a": 4.252, "b": 14.118, "c": 9.977}, "sites": [["Am", "4c", 0, 0.2427, 0.25], ["I", "4c", 0, 0.5811, 0.25], ["I", "8f", 0, 0.1438, 0.5667]], "relaxed_in": "r²SCAN+rVV10", "before_relaxation": {"source": "a guess, made by putting other elements into another crystal's structure, with its cell estimated from like compounds, by learned potentials and a fit to DFT's volumes", "space_group": "Cmcm", "cell": {"a": 4.295, "b": 14.832, "c": 9.987}, "sites": [["Am", "4c", 0, 0.236, 0.25], ["I", "4c", 0, 0.5824, 0.25], ["I", "8f", 0, 0.1513, 0.5685]]}}, "notes_on_the_results": {"notes": ["Through its 8 I, Am shares faces with 2 Am, and edges with 4 Am.", "The strongest bonds, judged by their lengths, form layers, and the shortest contact between those is I–I at 4.24 Å.", "The formation energy is relative to double hcp Am (antiferromagnetic in r²SCAN+rVV10, unlike the real metal) and solid I₂.", "Another structure of this formula, one built by analogy with a form of YI₃, in space group R-3, lies 26 meV per atom above the crystal.", "The relaxed crystal is itself among the listed phases, one built by analogy with a form of PuI₃.", "The magnetic order is undecided, since the lowest states are too close to rank with confidence.", "r²SCAN puts the filled 5f levels of americium too high and the empty ones too low, which can close a gap, and then makes its magnetic order unreliable. Such salts are usually insulators, so the real crystal may well have a gap.", "Spin–orbit coupling's change in the states at the Fermi level is so large that it may come from a sharp peak in the density of states, and is then unreliable."]}, "run_times": {"relaxation_and_ground_state": ["r²SCAN+rVV10 single point, 5 runs (8 atoms, spin-polarised): from 46 s to 1.9 min (both of those: 81 k-points, light settings) on 4 vCPUs (Intel Xeon), summing to 6.9 min.", "r²SCAN+rVV10 single point, 5 runs (16 atoms, 40 k-points, spin-polarised, light settings): 39 to 59 s each on 16 vCPUs (Intel Xeon), summing to 3.9 min.", "r²SCAN+rVV10 relaxation, 3 runs (spin-polarised): from 2.9 min (8 atoms, 288 k-points, 3 steps) to 4.6 min (16 atoms, 144 k-points, 4 steps) on 16 vCPUs (Intel Xeon), summing to 12 min.", "r²SCAN+rVV10 single point with band energies, 2 runs (8 atoms, 288 k-points, spin-polarised): 36 s (bands at 8 k-points) and 80 s (bands at 160 k-points) on 16 vCPUs.", "r²SCAN+rVV10 single point with density of states (8 atoms, 81 k-points, 648-point k-mesh for the density of states, spin-polarised): 97 s on 16 vCPUs (Intel Xeon).", "r²SCAN+rVV10+SOC single point with density of states (8 atoms, 81 k-points, 648-point k-mesh for the density of states): 4.8 min on 16 vCPUs (Intel Xeon).", "Together these used 7.0 vCPU-hours."]}}